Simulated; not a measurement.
{"formula": "InGeS3", "space_group": "C2/m", "property": "electronic permittivity and Born charges", "method": {"name": "HSE06 perturbation theory, with the ions held, on the structure from r²SCAN+rVV10", "program": "dft", "known_error": "In our tests of HSE06 on 19 crystals without moments, the electronic permittivity was typically 2% from the measured one, and at worst 35% too low."}, "notes": ["The indices and the reflectance, at normal incidence, hold well below the gap and above the vibrations, and the polarisability is by Clausius and Mossotti's relation. A single permittivity is a mean over directions, and the single index and the reflectance follow from the mean electronic permittivity. The principal indices are listed lowest first, and the birefringence is their spread.", "Tensors have x along a and y in the plane of a and b, and a Born tensor is that of the atom at its site's listed position, with a row for each direction of the field. An element's sites are numbered in the structure's order.", "The structure's stability wasn't tested in HSE06."], "caution": "Some of these results are doubtful; see the notes after them.", "values": {"electronic_permittivity": 6.62, "refractive_index": 2.57, "principal_refractive_indices": [2.425, 2.633, 2.654], "birefringence": 0.229, "reflectance_below_the_gap": 0.194, "electronic_polarisability_Å3_per_formula_unit": 17.6, "electronic_permittivity_tensor": [[6.88, 0, 0.22], [0, 7.05, 0], [0.22, 0, 5.93]], "born_charges_e": [{"site": "In", "mean": 3.0, "tensor": [[3.39, 0, 0.79], [0, 3.36, 0], [0.18, 0, 2.25]]}, {"site": "Ge", "mean": 2.78, "tensor": [[2.32, 0, -0.45], [0, 3.3, 0], [0.31, 0, 2.73]]}, {"site": "S1", "mean": -1.53, "tensor": [[-0.71, 0, -0.09], [0, -2.77, 0], [-0.16, 0, -1.09]]}, {"site": "S2", "mean": -2.3, "tensor": [[-3.09, 0, 0.14], [0, -1.76, 0], [0.22, 0, -2.04]]}, {"site": "S3", "mean": -1.96, "tensor": [[-1.91, 0, -0.39], [0, -2.12, 0], [-0.55, 0, -1.86]]}]}, "structure": {"cell": {"a": 12.357, "b": 3.628, "c": 10.1, "beta": 90.83}, "sites": [["In", "4i", 0.0955, 0, 0.4294], ["Ge", "4i", 0.3999, 0, 0.201], ["S", "4i", 0.1456, 0, 0.9227], ["S", "4i", 0.3097, 0, 0.3903], ["S", "4i", 0.4227, 0, 0.7581]], "relaxed_in": "r²SCAN+rVV10", "starting_structure": "a calculated one from the Alexandria database"}, "ground_state": {"method": "r²SCAN+rVV10", "program": "dft", "energy_above_hull_meV_per_atom": 87, "magnetic_order": "none"}, "notes_on_the_results": {"notes": ["Light that passes straight through the layers has indices of 2.622 and 2.654, which differ by 0.032.", "Where the gap without exact exchange is narrow or closed, as it is here, HSE06's electronic permittivity can be far off.", "The remaining notes are on the crystal's structure and ground state.", "The crystal lies 87 meV per atom above another structure of this formula, one from our own calculations in space group R-3.", "At its size, the gap in r²SCAN+rVV10 is typically 20 to 40% too narrow, by our tests, and can be under half the real one."]}, "run_times": {"this_property": ["HSE06 single point (10 atoms, 40 k-points): 18 s on 16 vCPUs (AMD EPYC).", "HSE06 DFPT permittivity and Born charges with their ground state (10 atoms, 40 k-points, further k-points of its own for the field's response): 1.8 min on 32 vCPUs (AMD EPYC).", "Together these used 63 vCPU-minutes."]}}